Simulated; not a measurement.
{"formula": "Ti4AuSnN2", "space_group": "P-6m2", "property": "optical response and colour of a metal", "method": {"name": "r²SCAN", "program": "dft", "known_error": "In our tests on 21 metals, its reflectance near 633 nm missed the measured one by 4 percentage points in the median, but by 19 to 28 in copper, TiN and AuAl₂, and in an earlier test by 38 in VN."}, "notes": ["The spectrum is that of independent particles, without local fields or spin–orbit coupling. The free electrons' damping isn't calculated, but taken as 0.1 eV. The transitions between bands are smeared by 0.1 eV, and their lifetimes, which would smooth peaks and dips, are left out.", "A reflectance is a flat surface's at normal incidence, and the colour is that of its mirror reflection in daylight. They and ε are means over polarisations. The film is free-standing and has that mean ε, and the sunlight is AM1.5G. The sphere is far smaller than the wavelength, and a value for a range is a mean over photon energy. The dip is the lowest clear local minimum from 390 to 750 nm, and its place is only rough.", "The lowest plasmon is taken as the first energy at which ε₁ rises through zero with an ε₂ under 2, or under 5 if that zero is sharp. The strongest peak of energy loss can lie far higher. Over 8 eV ε₁ often grazes zero, so the plasmon can be many eV wide, and another zero could have counted. Its energy hasn't been tested against measurement."], "values": {"unscreened_plasma_energy_of_free_electrons_eV": 3.22, "least_unscreened_plasma_energy_over_polarisations_eV": 1.69, "polarisation_of_plasmon_and_onset": "across c", "lowest_plasmon_eV": 14.85, "interband_onset_eV": null, "reflectance_percent": {"450 nm": 54, "550 nm": 57, "633 nm": 54, "650 nm": 53}, "permittivity_at_633_nm": {"ε1": 4.6, "ε2": 23}, "dip_in_reflectance": {"wavelength_nm": 680, "reflectance_percent": 51}, "interband_ε2": {"0.5 eV": 78, "0.75 eV": 54, "1 eV": 52, "1.25 eV": 36, "1.5 eV": 24, "2 eV": 23, "3 eV": 11, "5 eV": 11}, "colour_CIELAB": {"L*": 80, "a*": -3, "b*": 4, "C*": 5}, "sunlight_absorbed_by_an_opaque_piece_percent": 41, "daylight_through_a_10_nm_film_percent": 19, "width_of_hyperbolic_range_eV": 0.0, "absorption_of_a_small_sphere_in_water_um2_per_um3": {"400 to 700 nm": 16, "700 to 1350 nm": 5.1}, "mean_interband_ε2_from_800_to_2500_nm": 47}, "structure": {"cell": {"a": 3.073, "c": 13.502}, "sites": [["Ti", "2g", 0, 0, 0.329], ["Ti", "2h", "1/3", "2/3", 0.1629], ["Au", "1a", 0, 0, 0], ["Sn", "1d", "1/3", "2/3", 0.5], ["N", "2i", "2/3", "1/3", 0.244]], "relaxed_in": "r²SCAN", "starting_structure": "a calculated one from the Open Quantum Materials Database"}, "ground_state": {"method": "r²SCAN", "program": "dft", "energy_above_hull_meV_per_atom": 25, "magnetic_order": "none"}, "notes_on_the_results": {"notes": ["The free electrons' plasma energy is 3.22 eV (3.8 across c and 1.7 along c). The plasmon is given for light polarised across c, where the crystal conducts best. That polarisation's ε₁ first rises through zero at 0.40 eV, but with an ε₂ of 84 that is too damped to count as a plasmon. The lowest zero that is sharp, or has little loss, is the plasmon at 14.85 eV.", "Up to 8 eV, the mean ε₂ of the transitions between bands has local peaks of 77 at 0.5 eV, 26 at 2.1 eV and 7.3 at 7.3 eV. For light polarised across c, the ε₂ of the transitions between bands is already over 1 at 0.3 eV, the lowest energy that is looked at, so no onset is given. A clear window, in which it stays under 1 just above the plasmon, is looked for only where the plasmon lies under 5 eV.", "At 633 nm, by axis, ε is 8.7 + 24i across c and −3.4 + 19i along c. Depending on the polarisation, it reflects 53% across c and 57% along c, a contrast of 4 points.", "The absorption of a small sphere of it in water has no strong, clear peak between 0.5 and 5 eV, but rises to 43 μm² per μm³ by 5 eV. The sphere's plasmon needs ε₁ near −3.5 and a small ε₂.", "From 4.39 eV to 5.33 eV, ε₁ is negative for one polarisation and positive for another, and that is the widest of several such stretches. But to count as hyperbolic it has to be larger in size than ε₂ in both, and no such range is 0.05 eV wide. Within that stretch it comes nearest at 5.07 eV, where ε is −2.3 + 11i across c and 2.5 + 12i along c."]}, "run_times": {"this_property": ["r²SCAN single point with independent-particle optics (8 atoms, 784 k-points, 102 bands, k·p interpolation between the k-points): 73 s on 4 vCPUs (AMD EPYC)."]}}